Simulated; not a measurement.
{"formula": "La3NiAl4", "space_group": "Pmmn", "property": "orbital make-up of the electronic states", "method": {"name": "r²SCAN, with Löwdin's projections of the states", "program": "our DFT code", "known_error": "In our tests on 61 crystals, our DFT code and VASP agreed within 0.05 eV on a centre and 1 point on a share nine times in ten, but another choice of orbitals often changes a share by 10 to 60% of itself, and typically moves a centre by 0.1 eV, or by 0.3 for an early metal's d and 0.7 for a metal's p."}, "notes": ["Our DFT code projects the states on free atoms' orbitals, made orthogonal by Löwdin's method, and our own script averages over energy, so counts and shares are approximate.", "A shell's centre is the mean energy of the middle 80% of its filled states, over all its element's atoms, and its marks are the means around their 10% and 90% points. Its count includes its share of the bonds, so a formally empty shell has one too.", "Energies are from the Fermi level, and states are counted down to −12 eV, or −17 for La 5d and Al 3p. A shell may have gaps between its marks, so its centre is a mean and needn't be a level. Weight in a distant band can pull a mark far out, and the centre too.", "Densities of states are of both spins, and are converged to about 5%, except beside narrow peaks and in dips. Those at the Fermi level are averaged over about 0.1 eV, so beside a steep edge they take in its tail.", "The rest of the states lies in shells that aren't named, such as most elements' outer s, or in no orbital, as between the atoms. Most metals' empty p shells aren't projected on, so their neighbours' counts and shares take in part of that weight.", "The d shell of La is wide enough to take in part of the neighbours' states, so its weight in the filled states and at the Fermi level can be too high.", "The f shell of La is empty in the free atom, so its count is mixed in from other states, and its weight in the filled states and at the Fermi level depends much on the projection."], "values": {"filled_shells": {"La 5d": {"electrons_per_atom": 2.2, "centre_eV": -1.91, "lower_mark_eV": -4.8, "upper_mark_eV": -0.3}, "La 4f": {"electrons_per_atom": 0.2, "centre_eV": -1.34, "lower_mark_eV": -3.3, "upper_mark_eV": -0.2}, "Ni 3d": {"electrons_per_atom": 8.8, "centre_eV": -2.16, "lower_mark_eV": -2.8, "upper_mark_eV": -1.0}, "Al 3p": {"electrons_per_atom": 2.1, "centre_eV": -2.26, "lower_mark_eV": -5.8, "upper_mark_eV": -0.5}}, "states_at_the_fermi_level_per_eV_per_atom": 0.64, "mean_states_per_eV_per_atom_in_ranges_from_the_fermi_level": {"−1.5 to 0 eV": 0.74, "−0.3 to 0 eV": 0.53, "0 to 0.3 eV": 0.74, "0 to 1.5 eV": 0.78}, "shares_at_the_fermi_level_percent": {"La 5d": 50, "Al 3p": 28, "Ni 3d": 8, "La 4f": 5, "the rest": 9}, "states_at_the_fermi_level_per_eV_per_atom_of_its_element": {"La 5d": 0.85, "La 4f": 0.087, "Ni 3d": 0.41, "Al 3p": 0.35}}, "structure": {"origin_choice": 2, "cell": {"a": 5.768, "b": 11.042, "c": 6.143}, "sites": [["La", "2a", 0.25, 0.25, 0.0345], ["La", "4e", 0.25, 0.5148, 0.6989], ["Ni", "2b", 0.25, 0.75, 0.816], ["Al", "4e", 0.25, 0.626, 0.1763], ["Al", "4f", 0.0059, 0.25, 0.522]], "relaxed_in": "r²SCAN", "starting_structure": "a calculated one from the Alexandria database"}, "ground_state": {"method": "r²SCAN", "program": "our DFT code", "energy_above_hull_meV_per_atom": 86, "magnetic_order": "none"}, "notes_on_the_results": {"notes": ["Within 1.5 eV of the Fermi level the density of states, per eV and atom and averaged over about 0.1 eV, is highest (0.95) at +1.10 eV. Within 1.5 eV of the Fermi level it is lowest (0.50) at −0.15 eV."]}, "run_times": {"this_property": ["Our DFT code, r²SCAN single point with density of states (16 atoms, 144 k-points, 792-point k-mesh for the density of states): 1.8 min on 16 vCPUs (Intel Xeon)."]}}